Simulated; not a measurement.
{"material": "amorphous SiO₂/largely crystalline HfO₂ with an oxide layer of 50% Gd and 50% La", "family": "dipole layers between amorphous silica and largely crystalline hafnia", "design": {"dopant": "La", "codopant": "Gd", "share": 50}, "added_cations_1e14_per_cm2": {"Gd": 3.63, "La": 3.63}, "method": "Learned potentials made this structure. NEP89 quenched the two films, and PET-MAD relaxed them, and then, with every mass set to 25 u, melted the middle of the stack at 5000 K, held it at 3200 K for 4.5 ps, cooled it to 1400 K in 9 ps and then to 100 K, and relaxed it. r²SCAN in VASP at 420 eV (PAW, Γ point, dipole correction) then relaxed it for up to 12 steps, towards 0.12 eV/Å. Atoms tagged 0 stayed where the potentials put them, and those tagged 2 moved as one body. A threshold shift is the vacuum step of a blank, which is the same stack with a layer of HfO₂, less this stack's. The learned potential is poor for open 4f shells, so it melted Y in place of Gd, and only the DFT relaxation tells the two apart. There Gd is trivalent, with its 4f electrons held in the core, so their levels are left out of the gap. Our DFT code has no PAW file of Eu, Gd or Yb with 4f in the core, so VASP calculated these cells. The undoped ones are our DFT code's.", "check_against_measurements": "This method missed its check: for six elements, differences between mean shifts were 0.32 V off, where 0.25 was allowed and predicting no change gives 0.44. That supports a large change's direction, and not its size. The other quantities are unchecked. Measured with Gd alone, in other stacks: about −0.35 V from a cap of unknown dose, though +0.11 V without the gate's silicon overlayer (Caraveo-Frescas et al., Applied Physics Letters, 2012).", "limits": "There is no silicon channel, gate metal or fixed charge, and the layer was put at the interface by hand. The potentials have no explicit long-range electrostatics. PET-MAD's energies favour large dipoles more than r²SCAN's do, so it probably exaggerates differences between layers. The slab's free faces can set its gap. The melt's height is fixed by an assumed volume for each oxide, which the added thickness mostly repeats.", "note": "This is one small glass. Its step scatters from glass to glass by 0.6 to 1.2 V, depending on the layer, so only the mean of many is a prediction. A state's shares are of its weight inside VASP's PAW spheres, and another division would give other shares.", "zero_of_the_shifts": "The blank only adds HfO₂ to HfO₂, which should shift nothing, yet its vacuum step lies 0.26 ± 0.05 V from that of the stack with no layer, for an unknown cause. So the zero of these shifts is unsure by about that much, and those from the blank were mostly more negative than the measured ones.", "threshold_shift_of_all_cells_V": {"mean": -0.617, "standard_error": 0.077, "cells": 128, "mean_from_the_stack_with_no_layer": -0.352}, "r2SCAN": {"vacuum_step_hafnia_less_silica_eV": -1.946, "slab_gap_eV": 3.356, "highest_filled_state_shares": {"O": 0.72, "Si": 0.0, "Hf": 0.01, "La": 0.25, "Gd": 0.02}, "lowest_empty_state_shares": {"O": 0.18, "Si": 0.0, "Hf": 0.71, "La": 0.1, "Gd": 0.01}, "threshold_shift_V": 0.669, "largest_force_left_eV_per_angstrom": 0.366, "dopants": {"Gd": {"effective_coordination_number": 5.53, "oxygen_bond_angstrom": 2.295, "share_of_its_oxygens_on_Si": 0.64, "share_of_its_oxygens_on_Hf": 0.45}, "La": {"effective_coordination_number": 5.14, "oxygen_bond_angstrom": 2.387, "share_of_its_oxygens_on_Si": 0.41, "share_of_its_oxygens_on_Hf": 0.55}}, "Si_O_Si_bridges": 39, "oxygens_on_one_Si": 18, "O_O_bonds": 0}, "structure_from_the_learned_potentials": {"cell_angstrom": [10.5, 10.5, 29.0], "elements": "O O O O O O Si O Si Si Si O O O O O Si Si Si O O O O O O Si Si Si O O O Si O O O O Si O O O O Si O O O O Si Si O O Si Si O O Si O O O O O Si Si Si Si O O O Si O O O Si O O Hf O O Hf Hf Hf O O O Hf O O O O Hf O O O Hf O O Hf O O O O Hf O Hf O O Hf O O O O O O Hf Hf Hf O Hf Hf O O O Hf Hf O Hf O O O Hf O Hf O O O O O O O O Hf Hf O O Hf O La Gd O O O O O Gd O O O O Gd O La La Gd La O", "tags": "01000110010010111010110110011101111010000110111101110000110000011010101022221112112112212212212122211122122221112211111112221112121121212122221111111111111111111111", "positions_angstrom": [[2.609, 7.785, 8.052], [7.173, 5.077, 11.378], [5.663, 5.964, 8.269], [4.306, 8.141, 6.104], [8.296, 1.01, 5.94], [4.308, 6.966, 13.607], [8.832, 2.725, 10.87], [8.242, 5.737, 7.264], [5.286, 4.387, 8.202], [1.059, 3.918, 16.124], [10.488, 8.053, 6.218], [6.395, 3.799, 7.193], [2.82, 0.523, 11.694], [2.153, 3.563, 5.484], [5.337, 3.847, 9.709], [2.239, 9.747, 9.452], [1.558, 6.134, 10.994], [8.825, 5.439, 5.777], [1.318, 8.419, 8.902], [3.838, 4.085, 7.54], [4.927, 0.236, 10.286], [0.609, 6.332, 12.287], [0.274, 1.742, 5.773], [7.528, 10.074, 9.452], [5.717, 7.159, 11.36], [6.728, 1.001, 6.27], [0.624, 3.317, 6.018], [4.802, 7.197, 15.202], [7.695, 6.938, 9.566], [7.207, 2.628, 10.982], [6.477, 1.127, 7.898], [5.991, 0.048, 9.03], [3.141, 6.095, 11.497], [3.685, 8.666, 11.477], [5.099, 3.697, 12.341], [6.797, 8.0, 7.288], [0.54, 3.679, 9.227], [1.538, 8.068, 5.7], [9.853, 0.628, 7.968], [2.889, 5.972, 6.028], [6.051, 10.086, 5.846], [10.279, 9.93, 14.569], [1.253, 2.476, 9.973], [4.785, 4.361, 5.124], [4.112, 8.484, 15.858], [1.216, 5.048, 9.875], [3.388, 10.025, 10.584], [9.143, 0.059, 9.352], [9.567, 6.902, 5.48], [9.434, 3.691, 9.699], [4.236, 7.24, 11.969], [7.255, 6.672, 11.109], [9.976, 4.324, 5.448], [4.895, 9.647, 8.168], [7.15, 6.618, 8.081], [6.222, 2.207, 5.286], [9.894, 8.399, 14.172], [1.135, 9.908, 15.49], [7.487, 4.775, 5.014], [0.604, 3.731, 7.572], [3.409, 4.463, 6.006], [5.507, 8.925, 6.85], [6.265, 3.812, 5.573], [6.121, 3.85, 11.135], [1.234, 7.586, 10.313], [0.049, 7.833, 7.869], [9.505, 2.996, 12.33], [2.859, 7.511, 6.468], [8.355, 7.326, 12.069], [9.984, 9.557, 5.868], [10.113, 9.37, 9.849], [9.77, 0.587, 6.361], [8.841, 3.508, 21.972], [1.848, 8.759, 21.978], [7.091, 10.172, 22.457], [3.591, 1.113, 23.986], [0.335, 10.172, 20.359], [2.826, 9.877, 16.409], [5.003, 3.168, 19.946], [5.343, 2.26, 23.56], [0.23, 7.596, 19.788], [2.759, 1.029, 17.607], [3.597, 8.804, 23.937], [10.181, 6.16, 18.405], [6.96, 4.841, 20.377], [1.844, 6.037, 22.169], [7.094, 6.363, 23.981], [4.608, 3.818, 18.066], [7.093, 4.922, 22.455], [1.844, 3.509, 21.974], [8.976, 10.265, 18.222], [5.346, 3.506, 21.973], [3.592, 10.172, 22.46], [7.23, 9.822, 20.197], [8.843, 8.757, 21.975], [4.246, 2.241, 16.579], [0.094, 6.363, 23.983], [5.342, 0.785, 22.171], [7.093, 1.114, 23.981], [9.31, 0.379, 15.499], [3.988, 5.782, 17.995], [0.025, 0.033, 13.06], [8.842, 2.26, 23.556], [3.594, 3.555, 23.931], [3.327, 2.147, 20.005], [1.845, 7.508, 23.561], [1.844, 0.787, 22.17], [0.092, 1.115, 23.984], [3.595, 6.361, 23.982], [3.77, 4.788, 20.288], [8.502, 4.93, 18.237], [4.086, 7.397, 19.297], [0.093, 10.174, 22.459], [3.594, 4.922, 22.455], [9.22, 9.009, 19.808], [3.843, 0.694, 15.32], [7.205, 0.795, 18.749], [2.101, 0.583, 19.48], [6.913, 2.257, 20.057], [4.977, 3.136, 15.011], [6.391, 7.086, 15.376], [5.344, 7.509, 23.557], [1.843, 2.26, 23.559], [0.092, 8.805, 23.934], [8.482, 3.7, 19.753], [1.99, 6.163, 18.692], [5.627, 1.188, 17.733], [8.843, 0.784, 22.169], [2.251, 8.049, 19.851], [5.342, 8.757, 21.972], [7.553, 5.996, 16.691], [0.59, 4.473, 17.576], [5.344, 6.034, 22.166], [8.35, 7.429, 18.97], [7.091, 8.806, 23.931], [8.5, 2.284, 18.057], [7.093, 3.556, 23.933], [0.627, 1.974, 18.9], [0.09, 3.556, 23.93], [0.093, 4.924, 22.456], [8.844, 7.509, 23.56], [8.844, 6.036, 22.169], [10.309, 4.718, 20.197], [10.047, 1.327, 17.29], [5.944, 6.209, 17.982], [9.639, 6.066, 14.149], [1.091, 1.819, 12.018], [0.072, 2.641, 15.851], [7.989, 4.703, 15.28], [6.747, 1.073, 13.663], [9.443, 6.74, 16.602], [3.373, 9.836, 20.394], [1.748, 3.879, 19.554], [1.978, 9.246, 18.286], [2.508, 2.809, 13.254], [9.277, 1.193, 10.507], [2.622, 3.501, 16.27], [10.182, 8.501, 11.867], [4.009, 5.953, 15.962], [4.619, 1.423, 13.142], [8.172, 2.375, 14.328], [3.432, 4.454, 14.118], [6.237, 7.322, 20.022], [1.066, 4.982, 14.909]]}, "structure_after_r2SCAN": {"cell_angstrom": [10.5, 10.5, 29.0], "elements": "O O O O O O Si O Si Si Si O O O O O Si Si Si O O O O O O Si Si Si O O O Si O O O O Si O O O O Si O O O O Si Si O O Si Si O O Si O O O O O Si Si Si Si O O O Si O O O Si O O Hf O O Hf Hf Hf O O O Hf O O O O Hf O O O Hf O O Hf O O O O Hf O Hf O O Hf O O O O O O Hf Hf Hf O Hf Hf O O O Hf Hf O Hf O O O Hf O Hf O O O O O O O O Hf Hf O O Hf O La Gd O O O O O Gd O O O O Gd O La La Gd La O", "tags": "01000110010010111010110110011101111010000110111101110000110000011010101022221112112112212212212122211122122221112211111112221112121121212122221111111111111111111111", "positions_angstrom": [[2.609, 7.785, 8.052], [7.182, 4.98, 11.233], [5.663, 5.964, 8.269], [4.306, 8.141, 6.104], [8.296, 1.01, 5.94], [4.404, 6.866, 13.444], [8.857, 2.664, 10.861], [8.242, 5.737, 7.264], [5.286, 4.387, 8.202], [1.211, 3.392, 15.803], [10.488, 8.053, 6.218], [6.395, 3.799, 7.193], [2.737, 0.328, 11.63], [2.153, 3.563, 5.484], [5.295, 3.782, 9.676], [2.229, 9.774, 9.332], [1.712, 6.08, 10.867], [8.825, 5.439, 5.777], [1.296, 8.434, 8.87], [3.838, 4.085, 7.54], [4.906, 0.25, 10.255], [0.839, 6.22, 12.217], [0.274, 1.742, 5.773], [7.556, 10.073, 9.445], [5.851, 7.161, 11.289], [6.728, 1.001, 6.27], [0.624, 3.317, 6.018], [4.881, 6.976, 15.049], [7.773, 6.934, 9.529], [7.233, 2.526, 10.825], [6.477, 1.127, 7.898], [6.014, 0.045, 9.024], [3.314, 6.018, 11.28], [3.771, 8.587, 11.304], [5.2, 3.546, 12.282], [6.797, 8.0, 7.288], [0.58, 3.631, 9.215], [1.538, 8.068, 5.7], [9.853, 0.628, 7.968], [2.889, 5.972, 6.028], [6.051, 10.086, 5.846], [10.114, 9.653, 14.473], [1.299, 2.449, 9.994], [4.785, 4.361, 5.124], [4.122, 8.198, 15.737], [1.276, 5.016, 9.771], [3.375, 9.953, 10.463], [9.186, 0.028, 9.353], [9.567, 6.902, 5.48], [9.482, 3.637, 9.71], [4.348, 7.179, 11.819], [7.338, 6.572, 11.045], [9.976, 4.324, 5.448], [4.895, 9.647, 8.168], [7.15, 6.618, 8.081], [6.222, 2.207, 5.286], [9.915, 8.107, 14.103], [0.798, 9.802, 15.657], [7.487, 4.775, 5.014], [0.604, 3.731, 7.572], [3.409, 4.463, 6.006], [5.507, 8.925, 6.85], [6.265, 3.812, 5.573], [6.164, 3.737, 11.034], [1.324, 7.55, 10.259], [0.049, 7.833, 7.869], [9.425, 2.972, 12.361], [2.859, 7.511, 6.468], [8.483, 7.084, 12.024], [9.984, 9.557, 5.868], [10.176, 9.322, 9.795], [9.77, 0.587, 6.361], [8.888, 2.807, 21.569], [1.896, 8.058, 21.576], [7.139, 9.472, 22.054], [3.639, 0.412, 23.583], [0.389, 9.496, 19.993], [2.739, 9.513, 16.104], [5.12, 2.508, 19.581], [5.39, 1.559, 23.157], [0.233, 6.968, 19.391], [2.979, 0.488, 17.391], [3.644, 8.103, 23.534], [10.302, 5.516, 18.025], [6.988, 4.165, 19.993], [1.892, 5.336, 21.766], [7.142, 5.663, 23.578], [4.8, 3.204, 17.743], [7.14, 4.222, 22.053], [1.891, 2.808, 21.572], [9.12, 9.716, 17.869], [5.394, 2.805, 21.57], [3.64, 9.471, 22.058], [7.31, 9.218, 19.789], [8.89, 8.056, 21.572], [4.352, 1.731, 16.269], [0.142, 5.662, 23.58], [5.389, 0.085, 21.768], [7.141, 0.413, 23.579], [8.993, 0.07, 15.248], [4.04, 5.124, 17.656], [0.074, -0.213, 13.032], [8.89, 1.56, 23.154], [3.642, 2.854, 23.528], [3.447, 1.482, 19.702], [1.893, 6.807, 23.158], [1.891, 0.086, 21.768], [0.14, 0.414, 23.581], [3.642, 5.661, 23.579], [3.842, 4.127, 19.906], [8.554, 4.412, 17.889], [4.094, 6.731, 18.952], [0.141, 9.473, 22.057], [3.641, 4.222, 22.052], [9.256, 8.394, 19.373], [3.682, 0.325, 14.945], [7.328, 0.2, 18.303], [2.176, -0.044, 19.196], [7.0, 1.601, 19.645], [5.197, 2.682, 14.8], [6.459, 6.91, 15.292], [5.392, 6.808, 23.154], [1.891, 1.559, 23.156], [0.14, 8.104, 23.532], [8.546, 3.094, 19.322], [2.022, 5.54, 18.3], [5.792, 0.635, 17.241], [8.891, 0.083, 21.766], [2.262, 7.422, 19.44], [5.389, 8.056, 21.569], [7.65, 5.743, 16.496], [0.571, 3.798, 17.247], [5.392, 5.334, 21.764], [8.295, 6.928, 18.414], [7.138, 8.105, 23.529], [8.59, 1.73, 17.666], [7.141, 2.856, 23.53], [0.727, 1.302, 18.56], [0.138, 2.855, 23.527], [0.14, 4.223, 22.054], [8.891, 6.808, 23.157], [8.892, 5.335, 21.766], [10.365, 4.052, 19.843], [10.187, 0.771, 16.88], [5.979, 5.587, 17.66], [9.766, 5.653, 13.902], [1.052, 1.679, 12.034], [0.331, 2.06, 15.452], [7.984, 4.506, 15.014], [6.8, 0.771, 13.265], [9.66, 6.237, 16.294], [3.424, 9.148, 20.028], [1.831, 3.214, 19.163], [2.02, 8.694, 17.938], [2.64, 2.581, 13.144], [9.355, 1.13, 10.54], [2.799, 3.162, 16.178], [10.254, 8.338, 11.81], [4.12, 5.649, 15.7], [4.674, 1.14, 12.855], [7.928, 2.142, 14.29], [3.67, 4.221, 13.872], [6.254, 6.693, 19.654], [1.196, 4.528, 14.669]]}, "run_times": ["melt and quench of 2 cells with the learned potential PET-MAD, 64 runs (164 atoms): 2,233 to 5,214 s each on 4 vCPUs (AMD EPYC, Intel Xeon).", "r²SCAN relaxation in VASP, 128 runs (164 atoms): 1,324 to 6,794 s each on 16 vCPUs (AMD EPYC, Intel Xeon).", "HSE06 single point in VASP, 4 runs (164 atoms): 1,535 to 2,508 s each on 16 vCPUs (AMD EPYC)."]}